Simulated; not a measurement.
{"formula": "TbCd3", "space_group": "Cmcm", "property": "electric field gradients and quadrupole couplings", "method": {"name": "r²SCAN", "program": "our DFT code", "known_error": "In our tests on 74 crystals, 83 quadrupole couplings of various elements lay typically 10% from the measured ones, and within 25% four times in five, though small ones can be far off."}, "notes": ["The gradients are for atoms at rest. Vzz is the tensor's principal value of largest size. A site's number counts its element's sites in the structure's order.", "In our tests on five metals of lanthanides with 4f in the core, each relaxed in both codes, our DFT code's and VASP's gradients at atoms other than the lanthanide and Pt differed by up to a quarter, and small ones and their asymmetries by more.", "The remaining notes are on the crystal's structure and ground state.", "Tb is calculated as trivalent, with its 4f electrons held in the core, so their moment and levels are left out. Its PAW file is pslibrary's, regenerated with an added f projector that was set by agreement with VASP."], "values": {"sites": {"Tb": {"Vzz_1e21_V_per_m2": null}, "Cd1": {"Vzz_1e21_V_per_m2": 7.9, "asymmetry": 0.23, "Vzz_axis": "along b"}, "Cd2": {"Vzz_1e21_V_per_m2": -8.31, "asymmetry": 0.68, "Vzz_axis": "towards a neighbouring Tb"}}}, "structure": {"cell": {"a": 7.028, "b": 10.953, "c": 4.845}, "sites": [["Tb", "4c", 0, 0.1394, 0.25], ["Cd", "4c", 0, 0.6732, 0.25], ["Cd", "8g", 0.2161, 0.4077, 0.25]], "relaxed_in": "r²SCAN", "starting_structure": "a measured one from the Crystallography Open Database"}, "ground_state": {"method": "r²SCAN", "program": "our DFT code", "energy_above_hull_meV_per_atom": 0, "magnetic_order_without_4f_moments": "none"}, "notes_on_the_results": {"notes": ["In 10²¹ V/m², Vzz comes out as −7.09 (asymmetry 0.16) at Tb. That isn't given as a value, since the 4f electrons are frozen as a round shell, which leaves out their own gradient."]}, "run_times": {"this_property": ["Our DFT code, r²SCAN single point with electric field gradients, 2 runs (8 atoms): 15 s (1,100 k-points) and 25 s (2,112 k-points) on 16 vCPUs (AMD EPYC)."]}}